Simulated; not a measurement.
{"formula": "Sn5Te4S", "space_group": "R3m", "property": "electronic permittivity and Born charges", "method": {"name": "HSE06 perturbation theory, with the ions held, on the structure from r²SCAN+rVV10", "program": "dft", "known_error": "In our tests of HSE06 on 19 crystals without moments, the electronic permittivity was typically 2% from the measured one, and at worst 35% too low."}, "caution": "Some of these results are doubtful; see the notes after them.", "structure": {"cell": {"a": 4.398, "c": 53.9}, "sites": [["Sn", "3a", 0, 0, 0], ["Sn", "3a", 0, 0, 0.1944], ["Sn", "3a", 0, 0, 0.3886], ["Sn", "3a", 0, 0, 0.5972], ["Sn", "3a", 0, 0, 0.7915], ["Te", "3a", 0, 0, 0.0882], ["Te", "3a", 0, 0, 0.2967], ["Te", "3a", 0, 0, 0.4911], ["Te", "3a", 0, 0, 0.8939], ["S", "3a", 0, 0, 0.6918]], "relaxed_in": "r²SCAN+rVV10", "starting_structure": "a calculated one, made by putting other elements into a structure from the Materials Project or the Crystallography Open Database and relaxing it with the learned potential PET-OMat"}, "values": {"electronic_permittivity": null, "refractive_index": null, "principal_refractive_indices": null, "birefringence": null, "reflectance_below_the_gap": null, "electronic_polarisability_Å3_per_formula_unit": null, "electronic_permittivity_tensor": null, "born_charges_e": null}, "ground_state": {"method": "r²SCAN+rVV10", "program": "dft", "energy_above_hull_meV_per_atom": 29, "magnetic_order": "none"}, "notes_on_the_results": {"notes": ["The numbers that follow are only as calculated, and are too unsure to count as results. The response to a field didn't converge with the k-points of our usual mesh, and no finer one was run.", "Electronic permittivity ε∞, with the ions held: 42.30 in the plane of a and b and 38.65 along c, with a mean of 41.09. Well below the gap and above the vibrations, the mean gives a refractive index of 6.410, and the birefringence is 0.287, with the lower index for a field along c.", "Born charges in e, as means over directions, with their range over an element's sites: Sn +5.84 to +6.40, Te −5.98 to −5.63, S −7.01.", "Where the gap without exact exchange is narrow or closed, as it is here, HSE06's electronic permittivity can be far off.", "Spin–orbit coupling closes the gap in r²SCAN+rVV10, so these values, which leave it out, may be far off.", "The structure's stability wasn't tested in HSE06. In r²SCAN+rVV10 a vibration at Γ is imaginary, at 41i cm⁻¹.", "The remaining notes are on the crystal's structure and ground state.", "In r²SCAN+rVV10, a gap as narrow as this crystal's is often half the real one, or less."]}, "run_times": {"this_property": ["HSE06 single point (10 atoms, 25 k-points): 15 s on 16 vCPUs (AMD EPYC).", "HSE06 DFPT permittivity and Born charges with their ground state (10 atoms, 25 k-points): 8.5 min on 32 vCPUs (Intel Xeon).", "Together these used 4.6 vCPU-hours."]}}